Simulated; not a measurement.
{"formula": "Li2ZrP2", "space_group": "P-3m1", "property": "relaxed structure and formation energy", "method": {"name": "r²SCAN", "program": "dft", "known_error": "On compounds other than oxides and halides in our tests, it missed measured formation enthalpies by 0.06 eV per atom and volumes by 1.6% on average. Its competing phases and elements may have used any of our builds. Put on one zero, their energies agreed within 0.13 meV per atom in nine of ten, but about one magnetic run in fifty ended in another state."}, "notes": ["A learned potential took the relaxation's first steps, and DFT finished it. No distortion of lower symmetry was looked for, except any that an order of spins or orbitals brings, so the crystal may be unstable against one.", "The hull is built from a list of measured and predicted phases of these elements, in the same method. Most of those were relaxed by a learned potential and then loosely by DFT, which in a few left the potential's cell as it was.", "In our tests the cohesive energies of 22 transition metals missed by 0.4 eV per atom on average, and a compound carries its elements' errors in proportion.", "Our list of phases has no other structure of this formula, so none was compared."], "caution": "Some of these results are doubtful; see the notes after them.", "values": {"formation_energy_eV_per_atom": -1.091, "energy_above_hull_meV_per_atom": 0, "cohesive_energy_eV_per_atom": 4.21, "band_gap_eV": 0.0, "states_at_fermi_level_per_eV_per_atom": 0.03, "unenhanced_sommerfeld_coefficient_mJ_per_K2_per_mol_of_atoms": 0.08, "density_g_per_cm3": 3.25, "volume_Å3_per_atom": 17.07, "magnetic_order": "none", "dimensions_of_bonding": 3, "is_polar": false, "nearest_neighbours_Å": {"Li–P": 2.44, "Zr–P": 2.69}, "neighbours": {"Li": "4 P (3 at 2.44 and 1 at 2.63 Å) [LiP₄ tetrahedron, angles 105 to 114°]", "Zr": "6 P at 2.69 Å [ZrP₆ octahedron]", "P": "4 Li (3 at 2.44 and 1 at 2.63 Å) and 3 Zr at 2.69 Å"}, "shortest_distances_of_other_pairs_Å": {"Li–Li": 2.77, "Li–Zr": 3.33, "Zr–Zr": 3.87}, "lowest_mixture_of_other_formulas": [{"formula": "LiZr5P6", "space_group": "C2/m", "share_of_atoms": 0.48, "formation_energy_eV_per_atom": -1.407, "structure_is_from": "Alexandria"}, {"formula": "Li3P", "space_group": "P6_3/mmc", "share_of_atoms": 0.4, "formation_energy_eV_per_atom": -0.799, "structure_is_from": "the Materials Project"}, {"formula": "LiP", "space_group": "P2_1/c", "share_of_atoms": 0.12, "formation_energy_eV_per_atom": -0.612, "structure_is_from": "the Materials Project"}], "energy_above_that_mixture_meV_per_atom": -23}, "structure": {"cell": {"a": 3.866, "c": 6.595}, "sites": [["Li", "2d", "1/3", "2/3", 0.3755], ["Zr", "1a", 0, 0, 0], ["P", "2d", "1/3", "2/3", 0.7736]], "relaxed_in": "r²SCAN", "before_relaxation": {"source": "a calculated one, made by putting other elements into a structure from the Materials Project or the Crystallography Open Database and relaxing it with the learned potential PET-OMat", "space_group": "P-3m1", "cell": {"a": 3.866, "c": 6.59}, "sites": [["Li", "2d", "1/3", "2/3", 0.3747], ["Zr", "1a", 0, 0, 0], ["P", "2d", "1/3", "2/3", 0.7735]]}}, "notes_on_the_results": {"notes": ["The states at the Fermi level are averaged over about 0.1 eV. Its bands overlap so little that this average may be what gives it most of them, so they and the Sommerfeld coefficient are only rough.", "Through its 4 P, Li shares edges with 3 Li and 3 Zr, and corners with 6 Li (Li–P–Li 105°) and 6 Zr. Through its 6 P, Zr shares edges with 6 Li and 6 Zr, and corners with 12 Li.", "The formation energy is relative to bcc Li, ω-Zr (lower in r²SCAN than its usual form) and black P (measured enthalpies usually start from red P or else from white P, which lies higher).", "The relaxed crystal is itself among the listed phases, one from Alexandria.", "No moments survive from a start with parallel spins.", "It has no gap, as the valence and conduction bands overlap, by at least 0.11 eV.", "Its bands, in r²SCAN, touch or overlap only slightly, and that functional can close a real gap."]}, "run_times": {"relaxation_and_ground_state": ["The learned potential PET-MAD, first guess at the structure, which DFT may not use (5 atoms): 16 s on 4 vCPUs (AMD EPYC).", "r²SCAN single point, 4 runs (5 atoms): from 4 s (450 k-points, light settings) to 6 s (450 k-points, spin-polarised, light settings) on 4 vCPUs, summing to 21 s.", "r²SCAN relaxation (5 atoms, 450 k-points, 4 steps): 4 s on 4 vCPUs (AMD EPYC).", "r²SCAN single point with band energies, 2 runs (5 atoms, 600 k-points): 6 s (bands at 320 k-points) and 8 s (bands at 21 k-points) on 4 vCPUs.", "r²SCAN single point with band energies (5 atoms, 600 k-points, bands at 1,005 k-points): 7 s on 16 vCPUs (Intel Xeon).", "Together these used 5.5 vCPU-minutes."]}}